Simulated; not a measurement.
{"formula": "Ba3Ag4In4", "space_group": "Immm", "property": "electric field gradients and quadrupole couplings", "method": {"name": "r²SCAN", "program": "dft", "known_error": "In our tests on 74 crystals, 83 quadrupole couplings of various elements lay typically 10% from the measured ones, and within 25% four times in five, though small ones can be far off."}, "notes": ["The gradients are for atoms at rest. Vzz is the tensor's principal value of largest size. A coupling is the size of eQVzz/h, for the isotope's tabulated quadrupole moment Q (Stone, IAEA, INDC(NDS)-0833, 2021). A site's number counts its element's sites in the structure's order.", "Spin–orbit coupling is left out, which can move the gradients at and beside In. In our tests it moved some heavy elements' by next to nothing, and Bi's in Bi₂Se₃ by over half."], "caution": "Some of these results are doubtful; see the notes after them.", "structure": {"cell": {"a": 4.657, "b": 4.826, "c": 29.339}, "sites": [["Ba", "2a", 0, 0, 0], ["Ba", "4j", 0.5, 0, 0.3507], ["Ag", "4i", 0, 0, 0.4517], ["Ag", "4j", 0.5, 0, 0.1941], ["In", "4i", 0, 0, 0.2508], ["In", "4j", 0.5, 0, 0.0978]], "relaxed_in": "r²SCAN", "starting_structure": "a calculated one from the Alexandria database"}, "values": {"sites": {"Ba1": {"Vzz_1e21_V_per_m2": 8.01, "asymmetry": 0.36, "isotope": "137Ba", "quadrupole_coupling_size_MHz": 45.7, "highest_NQR_line_MHz": 23.3}, "Ba2": {"Vzz_1e21_V_per_m2": 4.54, "asymmetry": 0.08, "isotope": "137Ba", "quadrupole_coupling_size_MHz": 25.9, "highest_NQR_line_MHz": 13.0}, "Ag1": {"Vzz_1e21_V_per_m2": 10.7, "asymmetry": 0.33}, "Ag2": {"Vzz_1e21_V_per_m2": -2.57, "asymmetry": 0.18}, "In1": {"Vzz_1e21_V_per_m2": -5.83, "asymmetry": 0.1, "Vzz_axis": "along c", "isotope": "115In", "quadrupole_coupling_size_MHz": 109, "highest_NQR_line_MHz": 18.1}, "In2": {"Vzz_1e21_V_per_m2": 11.1, "asymmetry": 0.8, "Vzz_axis": "along a", "isotope": "115In", "quadrupole_coupling_size_MHz": 208, "highest_NQR_line_MHz": 32.8}}}, "ground_state": {"method": "r²SCAN", "program": "dft", "energy_above_hull_meV_per_atom": 67, "magnetic_order": "none"}, "notes_on_the_results": {"notes": ["By Löwdin's projections, In1's p orbital along the axis of Vzz holds 0.82 electrons, and the two across it 0.69 each on average; In2's p orbital along the axis of Vzz holds 0.69 electrons, and the two across it 0.83 each on average. These counts move charge from anions to cations, so they compare only between sites with like neighbours, and to about 0.03 electron. In our tests an imbalance of under 0.2 electron followed the gradient poorly.", "At Ba1, Ba2, Ag1 and Ag2, a coarser mesh of k-points may change the gradient by up to a quarter, or by 0.04 × 10²¹ V/m² where it is small.", "Where the asymmetry is near 1, Vzz's sign and axis say little."]}, "run_times": {"this_property": ["r²SCAN single point with electric field gradients, 2 runs (11 atoms): 12 s (288 k-points) and 22 s (675 k-points) on 16 vCPUs (AMD EPYC).", "r²SCAN single point (11 atoms, 288 k-points): 14 s on 16 vCPUs (AMD EPYC).", "Together these used 13 vCPU-minutes."]}}